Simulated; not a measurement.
{"formula": "Mn2CoPt5", "space_group": "Pbam", "property": "plasma frequency and Fermi velocity", "method": {"name": "r²SCAN", "program": "The DFT code and BoltzTraP2 26.3.1", "known_error": "In our tests on 28 metals, its plasma frequencies missed the measured ones by 13% in the median and were mostly too high, most of all in the magnets Fe and FeSn, at 1.7 and 2.6 times the measured."}, "notes": ["BoltzTraP2 interpolated the bands from 4848 irreducible k-points. The sums over the Fermi surface are at 300 K, without spin–orbit coupling. The plasma frequency is Drude's, unscreened. All electrons are taken to have one mean free path λ, which isn't calculated. Correlations that make electrons heavier are left out.", "These are the figures of the magnetic order that is given, and can change much with that order.", "The remaining notes are on the crystal's structure and ground state.", "r²SCAN puts the magnetic metals Cr, Fe and Co too low in energy beside many of their compounds, so one that has been made can seem unstable, most of all where that element is among its competing phases.", "A non-collinear magnetic order, of which none was calculated, may be lower.", "r²SCAN can give a metal moments that are too large, or that the real one lacks, and can choose the wrong order."], "values": {"plasma_frequency_eV": 3.56, "rms_fermi_velocity_1e5_m_per_s": 3.84, "resistivity_times_mean_free_path_1e-16_ohm_m2": 16.5, "lowest_plasma_frequency_eV": 2.89, "highest_plasma_frequency_eV": 3.87, "resistivity_times_mean_free_path_along_best_axis_1e-16_ohm_m2": 14.0, "resistivity_times_mean_free_path_along_worst_axis_1e-16_ohm_m2": 22.5}, "structure": {"cell": {"a": 5.503, "b": 10.978, "c": 3.861}, "sites": [["Mn", "4g", 0.239, 0.374, 0], ["Co", "2b", 0, 0, 0.5], ["Pt", "2d", 0, 0.5, 0.5], ["Pt", "4g", 0.2331, 0.1179, 0], ["Pt", "4h", 0.0162, 0.7542, 0.5]], "relaxed_in": "r²SCAN", "starting_structure": "a calculated one from the Alexandria database"}, "ground_state": {"method": "r²SCAN", "program": "dft", "energy_above_hull_meV_per_atom": 19, "magnetic_order": "antiferromagnetic"}, "notes_on_the_results": {"notes": ["The plasma frequency is 3.87 eV along a, 3.83 along c and 2.89 along b, with a root mean square of 3.56. On their own k-mesh, these sums have 0.48 states per eV and atom at the Fermi level.", "The resistivity times λ is 14.0 × 10⁻¹⁶ Ω m² along c, 15.3 along a and 22.5 along b, with a harmonic mean of 16.5."]}, "run_times": {"this_property": ["r²SCAN single point with band energies, 28 runs (16 atoms, 420 k-points, spin-polarised): from 67 s to 6.9 min (both of those: bands at 346 k-points) on 16 vCPUs, summing to 70 min.", "BoltzTraP2, band interpolation and Boltzmann transport, 4 runs (16 atoms, 22 bands): from 4 s (86 irreducible k-points) to 27 s (1,781 irreducible k-points) on 4 vCPUs (AMD EPYC), summing to 43 s.", "BoltzTraP2, band interpolation and Boltzmann transport (16 atoms, 22 bands, 4,848 irreducible k-points): 67 s on 32 vCPUs (Intel Xeon).", "Together these used 19 vCPU-hours."]}}